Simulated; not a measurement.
{"formula": "La2HfVN5", "space_group": "Cmc2_1", "property": "effective masses", "method": {"name": "r²SCAN without spin–orbit coupling or phonons, as the bare bands' conductivity masses, averaged over each edge's carriers at 300 K", "program": "The DFT code and BoltzTraP2 26.3.1", "known_error": "In our tests against HSE06 with spin–orbit coupling, r²SCAN's mean masses were 8% off for the electrons of 12 semiconductors and 13% off for the holes of nine, which were mostly too light."}, "notes": ["A carrier's mass is the harmonic mean over directions.", "The distance to the next band is the least at one k-point, among the states within 0.1 eV of the edge.", "Coordinates of k are in the reciprocal axes of the conventional cell.", "The remaining notes are on the crystal's structure and ground state.", "The gap in r²SCAN is typically 20 to 30% too narrow, by our tests."], "structure": {"cell": {"a": 3.385, "b": 14.308, "c": 10.668}, "sites": [["La", "4a", 0, 0.1142, 0], ["La", "4a", 0, 0.136, 0.3448], ["Hf", "4a", 0, 0.2028, 0.6397], ["V", "4a", 0, 0.4494, 0.2416], ["N", "4a", 0, 0.0353, 0.6657], ["N", "4a", 0, 0.2929, 0.0132], ["N", "4a", 0, 0.3284, 0.2843], ["N", "4a", 0, 0.3432, 0.6653], ["N", "4a", 0, 0.4953, 0.8857]], "relaxed_in": "r²SCAN", "starting_structure": "a calculated one from the Alexandria database"}, "values": {"electron_mass_mₑ": 0.61, "electron_masses_by_direction_mₑ": {"along a": 0.38, "along c": 0.57, "along b": 1.9}, "electron_density_of_states_mass_mₑ": 0.69, "effective_density_of_conduction_states_at_300_K_per_cm3": 1.4e+19, "conduction_bottom_at": "zone-boundary point k = (0, 1, 0)", "distance_to_the_next_conduction_band_eV": 0.57, "hole_mass_mₑ": 1.1, "hole_masses_by_direction_mₑ": {"along c": 0.89, "along b": 1.1, "along a": 1.7}, "hole_density_of_states_mass_mₑ": 1.1, "effective_density_of_valence_states_at_300_K_per_cm3": 2.9e+19, "valence_top_at": "Γ", "distance_to_the_next_valence_band_eV": 0.24}, "ground_state": {"method": "r²SCAN", "program": "dft", "energy_above_hull_meV_per_atom": 23, "magnetic_order": "none"}, "run_times": {"this_property": ["r²SCAN single point with band energies, 5 runs (18 atoms, 40 k-points): from 17 s (bands at 50 k-points) to 38 s (bands at 320 k-points) on 16 vCPUs (AMD EPYC), summing to 2.6 min.", "r²SCAN single point with band energies (18 atoms, 40 k-points, bands at 31 k-points): 44 s on 4 vCPUs (AMD EPYC).", "BoltzTraP2, band interpolation and Boltzmann transport (18 atoms, 5 bands, 540 irreducible k-points): 16 s on 4 vCPUs (AMD EPYC).", "Together these used 45 vCPU-minutes."]}}